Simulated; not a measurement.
{"formula": "Ce2Tc2Ge2C", "space_group": "C2/m", "property": "orbital make-up of the electronic states", "method": {"name": "r²SCAN, with Löwdin's projections of the states", "program": "our DFT code", "known_error": "In our tests on 61 crystals, our DFT code and VASP agreed within 0.05 eV on a centre and 1 point on a share nine times in ten, but another choice of orbitals often changes a share by 10 to 60% of itself, and typically moves a centre by 0.1 eV, or by 0.3 for an early metal's d and 0.7 for a metal's p."}, "notes": ["Our DFT code projects the states on free atoms' orbitals, made orthogonal by Löwdin's method, and our own script averages over energy, so counts and shares are approximate.", "A shell's centre is the mean energy of the middle 80% of its filled states, over all its element's atoms, and its marks are the means around their 10% and 90% points. Its count includes its share of the bonds, so a formally empty shell has one too.", "Energies are from the Fermi level, and states are counted down to −12 eV, or −17 for Ce 5d, Ge 4s, Ge 4p and C 2p. A shell may have gaps between its marks, so its centre is a mean and needn't be a level. Weight in a distant band can pull a mark far out, and the centre too.", "Densities of states are of both spins, and are converged to about 5%, except beside narrow peaks and in dips. Those at the Fermi level are averaged over about 0.1 eV, so beside a steep edge they take in its tail.", "The rest of the states lies in shells that aren't named, such as most elements' outer s, or in no orbital, as between the atoms. Most metals' empty p shells aren't projected on, so their neighbours' counts and shares take in part of that weight.", "The d shell of Ce is wide enough to take in part of the neighbours' states, so its weight in the filled states and at the Fermi level can be too high.", "These states are calculated without spin–orbit coupling, which would split Ce 4f.", "The remaining notes are on the crystal's structure and ground state.", "r²SCAN leaves the 4f electron of trivalent Ce at the Fermi level, which can make an insulator a metal. A partly filled 4f shell has several states in r²SCAN, and a calculation can end in one that is up to 0.1 eV per atom above the lowest.", "r²SCAN can give a metal moments that are too large, or that the real one lacks, and can choose the wrong order."], "caution": "The crystal's structure or ground state is in some doubt; see the notes after the results.", "structure": {"cell": {"a": 11.219, "b": 4.181, "c": 7.215, "beta": 128.07}, "sites": [["Ce", "4i", 0.4366, 0, 0.7081], ["Tc", "4i", 0.1994, 0, 0.0868], ["Ge", "4i", 0.1572, 0, 0.7037], ["C", "2a", 0, 0, 0]], "relaxed_in": "r²SCAN", "starting_structure": "a calculated one from the Alexandria database"}, "values": {"filled_shells": {"Ce 5d": {"electrons_per_atom": 2.1, "centre_eV": null, "lower_mark_eV": null, "upper_mark_eV": -0.4}, "Ce 4f": {"electrons_per_atom": 1.1, "centre_eV": -0.34, "lower_mark_eV": -1.9, "upper_mark_eV": -0.1}, "Tc 4d": {"electrons_per_atom": 6.1, "centre_eV": -2.44, "lower_mark_eV": -5.2, "upper_mark_eV": -0.5}, "Ge 4s": {"electrons_per_atom": 1.3, "centre_eV": -8.86, "lower_mark_eV": -9.6, "upper_mark_eV": -6.0}, "Ge 4p": {"electrons_per_atom": 2.8, "centre_eV": -2.84, "lower_mark_eV": -4.6, "upper_mark_eV": -1.2}, "C 2p": {"electrons_per_atom": 3.0, "centre_eV": -3.79, "lower_mark_eV": -4.7, "upper_mark_eV": -1.8}}, "states_at_the_fermi_level_per_eV_per_atom": 0.75, "mean_states_per_eV_per_atom_in_ranges_from_the_fermi_level": {"−1.5 to 0 eV": 0.83, "−0.3 to 0 eV": 1.25, "0 to 0.3 eV": 0.65, "0 to 1.5 eV": 1.8}, "shares_at_the_fermi_level_percent": {"Ce 4f": 44, "Tc 4d": 26, "Ce 5d": 17, "Ge 4p": 7, "C 2p": 1, "Ge 4s": 1, "the rest": 4}, "states_at_the_fermi_level_per_eV_per_atom_of_its_element": {"Ce 5d": 0.46, "Ce 4f": 1.17, "Tc 4d": 0.68, "Ge 4s": 0.019, "Ge 4p": 0.17, "C 2p": 0.067}}, "ground_state": {"method": "r²SCAN", "program": "our DFT code", "energy_above_hull_meV_per_atom": 0, "magnetic_order": "antiferromagnetic", "kind_of_order_is_decided_in_this_method": false}, "notes_on_the_results": {"notes": ["Part of Ce 5d lies far down, among the s bands, which pull its lower mark down to −7.9 eV, and can pull its centre too, which comes out at −2.53 eV, so neither is given as a value.", "Within 1.5 eV of the Fermi level the density of states, per eV and atom and averaged over about 0.1 eV, is highest (5.65) at the upper end of that range. Within 1.5 eV of the Fermi level it is lowest (0.53) at −1.30 eV.", "The remaining notes are on the crystal's structure and ground state.", "The magnetic order is undecided, since the lowest states are too close to rank with confidence."]}, "run_times": {"this_property": ["Our DFT code, r²SCAN single point with density of states (14 atoms, 324 k-points, 1,734-point k-mesh for the density of states, spin-polarised): 91 s on 16 vCPUs (AMD EPYC)."]}}